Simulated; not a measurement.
{"formula": "ZnS", "space_group": "P3m1", "property": "elastic stiffness", "method": {"name": "r²SCAN, from the stresses under strains of about 1% with the atoms relaxed, at 0 K", "program": "dft", "known_error": "In our tests of r²SCAN on semiconductors and insulators without moments, the bulk modulus was typically 6% from the measured one (167 crystals), and the shear modulus 4%, mostly too high (57)."}, "notes": ["The constants are the independent ones, in Voigt's notation, with x along a and y in the plane of a and b.", "The first three moduli are a polycrystal's, as Hill's means of Reuss's and Voigt's bounds, and they give the sound speeds and the Debye temperature. The hydrostatic bulk modulus is a single crystal's, in the limit of zero pressure. The minimum conductivity is Cahill's estimate of what vibrations alone would carry in the same solid fully disordered, at high temperature, and isn't the crystal's.", "An elastically stable crystal can still have unstable vibrations.", "The remaining notes are on the crystal's structure and ground state.", "The gap in r²SCAN is typically 20 to 30% too narrow, by our tests."], "structure": {"cell": {"a": 3.81, "c": 43.599}, "sites": [["Zn", "1a", 0, 0, 0], ["Zn", "1a", 0, 0, 0.1429], ["Zn", "1a", 0, 0, 0.2859], ["Zn", "1a", 0, 0, 0.5001], ["Zn", "1a", 0, 0, 0.7143], ["Zn", "1b", "1/3", "2/3", 0.2144], ["Zn", "1b", "1/3", "2/3", 0.4286], ["Zn", "1b", "1/3", "2/3", 0.5716], ["Zn", "1b", "1/3", "2/3", 0.7857], ["Zn", "1b", "1/3", "2/3", 0.9287], ["Zn", "1c", "2/3", "1/3", 0.0715], ["Zn", "1c", "2/3", "1/3", 0.3573], ["Zn", "1c", "2/3", "1/3", 0.643], ["Zn", "1c", "2/3", "1/3", 0.8572], ["S", "1a", 0, 0, 0.0894], ["S", "1a", 0, 0, 0.2324], ["S", "1a", 0, 0, 0.4465], ["S", "1a", 0, 0, 0.6608], ["S", "1a", 0, 0, 0.9465], ["S", "1b", "1/3", "2/3", 0.1608], ["S", "1b", "1/3", "2/3", 0.3751], ["S", "1b", "1/3", "2/3", 0.5181], ["S", "1b", "1/3", "2/3", 0.7322], ["S", "1b", "1/3", "2/3", 0.8751], ["S", "1c", "2/3", "1/3", 0.0179], ["S", "1c", "2/3", "1/3", 0.3037], ["S", "1c", "2/3", "1/3", 0.5894], ["S", "1c", "2/3", "1/3", 0.8036]], "relaxed_in": "r²SCAN", "starting_structure": "a calculated one from the Materials Project"}, "values": {"bulk_modulus_GPa": 78.5, "shear_modulus_GPa": 35.7, "young_modulus_GPa": 92.9, "poisson_ratio": 0.3, "elastically_stable": true, "elastic_constants_GPa": {"C11": 129, "C12": 59.9, "C13": 45.1, "C33": 147, "C44": 30.6, "C14": 0.0}, "density_g_per_cm3": 4.13, "hydrostatic_bulk_modulus_GPa": 78.5, "bulk_modulus_bounds_GPa": [78.5, 78.5], "shear_modulus_bounds_GPa": [35.1, 36.3], "universal_anisotropy_index": 0.17, "bulk_over_shear_modulus": 2.2, "young_moduli_along_x_y_z_GPa": [97.3, 97.3, 126], "linear_compressibilities_along_x_y_z_per_TPa": [4.29, 4.29, 4.17], "longitudinal_sound_speed_km_per_s": 5.52, "transverse_sound_speed_km_per_s": 2.94, "mean_sound_speed_km_per_s": 3.28, "debye_temperature_K": 363, "minimum_lattice_thermal_conductivity_W_per_m_K": 0.87}, "measured": ["Measured on ZnS (cubic, F-43m): Debye temperature 330 K.", "Measured on ZnS (β (cubic), F-43m): Debye temperature 340 K (single crystal).", "Measured on ZnS (phase not stated): Debye temperature 315 K (calorimetric, low-temperature limit).", "Measured on ZnS (phase not stated): Poisson's ratio 0.31 (ceramic, 293 K, polycrystal average computed from measured single-crystal data).", "Measured on ZnS (phase not stated): Poisson's ratio 0.29 (CVD).", "Measured on ZnS (F-43m): Young's modulus 74 GPa (polycrystal, standard CVD).", "Measured on ZnS (phase not stated): Young's modulus 75 GPa (CVD material).", "Measured on ZnS (phase not stated): Young's modulus 74 GPa (standard grade).", "Measured on ZnS (F-43m): bulk modulus 77.1 GPa.", "Measured on ZnS (zincblende, F-43m): bulk modulus 77.6 GPa.", "Measured on ZnS (zincblende, F-43m): bulk modulus 76.9 GPa (experimental value quoted from literature).", "Measured on ZnS (hexagonal, P63mc): density 4.09 g/cm³.", "Measured on ZnS (phase not stated): density 4.087 g/cm³ (298 K).", "Measured on ZnS (phase not stated): density 3980 kg/m³ (298 K).", "Measured on ZnS (sphalerite, F-43m): longitudinal speed of sound 5.31 km/s.", "Measured on ZnS (F-43m): longitudinal speed of sound 5.398 km/s (295 K, Voigt-Reuss-Hill average of measured elastic constants).", "Measured on ZnS (phase not stated): shear modulus 31 GPa (polycrystal, 298 K).", "Measured on ZnS (cubic, F-43m): shear modulus 33 GPa (293 K, polycrystal average from single-crystal data).", "Measured on ZnS (cubic, F-43m): shear modulus 33 GPa (polycrystal, 293 K, isotropic average from single-crystal data).", "Measured on ZnS (F-43m): transverse speed of sound 2.776 km/s (295 K, Voigt-Reuss-Hill average of measured elastic constants).", "Measured on ZnS (F-43m): transverse speed of sound 2.78 km/s (from the shear modulus and density)."], "ground_state": {"method": "r²SCAN", "program": "dft", "energy_above_hull_meV_per_atom": 0, "magnetic_order": "none"}, "run_times": {"this_property": ["r²SCAN relaxation in a fixed cell for the elastic constants, 5 runs (28 atoms, 64 k-points): from 18 s (1 step) to 60 s (3 steps) on 16 vCPUs (AMD EPYC), summing to 3.5 min."]}}